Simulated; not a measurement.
{"formula": "NaCd4P3", "space_group": "R-3m", "property": "barrier to an atom's migration", "of": {"atom": "P", "mechanism": "interstitial", "path": "the easiest"}, "method": {"name": "r²SCAN in a supercell, on paths from nudged elastic bands in the learned potential PET-MAD", "program": "The DFT code, with UPET 0.3.1 and ASE 3.30 for the paths", "known_error": "For insulators' own interstitials we have compared only four barriers with measurements, and plain r²SCAN was 0.2 to 0.4 eV too low for F in three fluorites, and 0.06 for Ag in AgBr; the highest of those barriers is about 1.0 eV."}, "notes": ["The barrier is the least energy, above the lowest form of one isolated interstitial, at which the hops that were found join into an endless path. The energy to make the interstitial, its binding to other defects, and zero-point motion are left out.", "The supercell has 128 atoms and repeats every 15.0 Å, with the crystal's lattice held. The supercell is neutral, but its interstitial may pass charge to the crystal's bands, and a real one may be charged.", "The potential's own figures, the hops' lengths and the size corrections come from structures that the learned potential PET-MAD relaxed and DFT didn't. The potential was trained on r²SCAN.", "Each energy has its own size correction, for the strain between the defect and its periodic copies, which the potential finds in a cell of 256 atoms.", "For such a defect a potential can be much farther from DFT than for a simple ion in a salt.", "An element's sites are numbered in the order in which the structure lists them.", "The search follows a limited number of forms and hops, and can miss a lower path.", "Fixed settings of the search for hops, unless a run says otherwise: BFGS relaxes the defect's forms to 0.015 eV/Å or for 150 steps, whichever comes first. Each hop is first relaxed halfway along, in up to 5 of the roomiest ways past the atoms in between. Only hops that may bear on a barrier, and a few more, get a band, by one of those ways. Another way gets one only if its middle lies below that band's top, so a lower way can be missed. A band starts with 5 to 9 images between its ends, and has springs of 1 eV/Å² and the improved tangent. FIRE moves it to 0.3 eV/Å or for 25 steps, and then, with its top image climbing and looser limits for the others, to 0.04 eV/Å or for 80 steps. A band that passes a resting place is split there. A top image that hasn't settled is then moved on its own, by BFGS. A hop is given up if its ends relax to other places, if over 0.12 eV/Å is left on its top image, or if an atom jumps over 2.2 Å between images. In a larger cell BFGS relaxes each form and saddle to 0.01 eV/Å or for 110 steps, with a saddle kept from moving along its unstable mode, or along its band if none is found. It counts as lost there if its fastest atom's distance to one of its 4 nearest neighbours changes by over 0.3 Å. Any band still running 120 minutes into the search is stopped, and so is any relaxation at 180 minutes.", "Fixed settings of the denser bands in PET-MAD: up to 12 hops that still have no saddle, and may decide the easiest path or the barrier that was asked for, get such bands from two starts, and keep the lower. Those have 7 to 35 images between their ends, whatever number the run has set, and springs of 5 eV/Å². FIRE moves them whole for up to 250 steps, and only then do their top images climb, by BFGS. They are given up 220 minutes into the search, and in this potential the search's other two limits on time are 180 minutes longer than usual.", "Fixed settings of DFT's correction of a hop: it takes up to 10 quasi-Newton steps, which start from the potential's force constants and move no atom over 0.2 Å. They end once the next is predicted to change the energy by under 0.02 eV, or 0.06 after the last that is allowed, and that change is added. A saddle whose first forces reach 0.15 eV/Å (rms) is also tested by a step off it, if any step is left."], "caution": "Some of these results are doubtful; see the notes after them.", "structure": {"cell": {"a": 4.346, "c": 33.447}, "sites": [["Na", "3a", 0, 0, 0], ["Cd", "6c", 0, 0, 0.2005], ["Cd", "6c", 0, 0, 0.4018], ["P", "3b", 0, 0, 0.5], ["P", "6c", 0, 0, 0.278]], "relaxed_in": "r²SCAN", "starting_structure": "a calculated one from the Open Quantum Materials Database"}, "values": {"barrier_eV": 1.05, "path_crosses_the_crystal": "in the ab plane", "hops_calculated_in_DFT": [{"between": "two like forms of the interstitial", "atoms_move_by_Å": [3.19, 1.08, 0.99], "saddle_above_the_lowest_form_eV": 1.05}, {"between": "two like forms of the interstitial", "atoms_move_in_step": false, "atoms_move_by_Å": [3.75, 1.08, 0.99], "saddle_above_the_lowest_form_eV": 1.41}], "energy_above_the_lowest_form_eV": {"the form that turned up along a path": 0.0, "form A": 0.06}, "neighbours_of_the_atom_that_moves_farthest": {"at_the_limiting_saddle": "2 Cd at 2.55 to 2.68 Å and 2 P at 2.33 to 2.42 Å", "nearest_other_atom_there": "Cd at 3.03 Å", "nearest_Cd_there_had_they_not_moved": "1.63 to 2.05 Å"}, "size_correction_in_the_barrier_eV": -0.01, "by_the_learned_potential_alone": {"barrier_eV": 1.2, "energies_along_the_limiting_hop_without_size_correction_eV": [0.05, 0.44, 1.21, 1.01, 0.33, 0.12, 0.37, 1.11, 0.35, 0.08], "limiting_hop_bows_by_Å": 1.4}}, "ground_state": {"method": "r²SCAN", "program": "dft", "energy_above_hull_meV_per_atom": 0, "magnetic_order": "none"}, "notes_on_the_results": {"notes": ["In PET-MAD the perfect supercell is slightly unstable: relaxed from small random shifts, its atoms end up to 0.31 Å from their sites, and its energy falls by 1.2 meV per atom, or 0.16 eV in all. The hops are those of the distorted supercell, with one of each kind standing for the rest, though sites that should be alike differ by 0.03 eV.", "As the potential relaxes it, without DFT, the interstitial can rest in several forms. The lowest turned up only along one of the paths, and is a pair of P atoms 2.05 Å apart, in place of one on a site of P1. Form A, which is 0.06 eV higher, is a pair of P atoms 2.07 Å apart, in place of one on a site of P1.", "The path passes a resting place that DFT didn't calculate, and that the potential, on a structure that it alone relaxed, puts within 0.12 eV of the lowest form. If DFT had it lower than that form, the barrier would be higher by the difference.", "In the potential, and before any correction for the cell's size, the limiting hop has a resting place on the way, 1.09 eV below the saddle.", "With the interstitial at rest the supercell has an empty level that is no higher than the top of the crystal's valence band, so the interstitial itself is probably charged.", "The interstitial and the saddle were both started with a spin, and ended with none.", "On the potential's interstitial and saddle, r²SCAN found forces of 0.05 eV/Å (rms). Relaxing them in r²SCAN moved atoms by up to 0.28 Å. That took 1 step for the interstitial and 10 steps for the saddle.", "Of 5 candidate hops, the potential has a finished band for each. With no correction for the cell's size, it has the limiting hop's top at 1.21 eV. The lowest hop that this calculation left to the potential is one in which the interstitial only turns in place, 2 atoms moving by 1.43 and 1.40 Å, with its top at 1.11 eV.", "The limiting hop has another hump, at 1.11 eV in the potential, which DFT didn't calculate, so the barrier may be higher.", "No barrier is given for all three directions, since the search in the learned potential found no path in all three directions among the hops of up to 6.3 Å that it screened. Longer hops, and paths by way of any but the lowest few resting places, weren't tried.", "In the supercell the potential has 1.21 eV for the saddle that limits its own easiest path, and on the same structures, with no atom moved, a second potential, PET-OMat, has 0.97 eV.", "The remaining notes are on the crystal's structure and ground state.", "In r²SCAN, a gap as narrow as this crystal's is often half the real one, or less."]}, "run_times": {"this_property": ["The learned potential PET-MAD, relaxations and nudged elastic bands for an interstitial's hops, then single points of the smaller cell in PET-OMat (129 atoms, at least 5 paths, minima and saddles relaxed again with 257 atoms): 3.8 h on 16 vCPUs (Intel Xeon).", "The learned potential PET-MAD, finite-difference Hessian to precondition DFT's steps, 4 runs (129 atoms): 1.7 to 1.9 min each on 4 vCPUs (AMD EPYC), summing to 7.2 min.", "r²SCAN single point, 17 runs (129 atoms, 4 k-points, spin-polarised): 98 s to 5.4 min each on 16 vCPUs (Intel Xeon), summing to 58 min.", "Together these used 77 vCPU-hours."]}}